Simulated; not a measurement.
{"material": "amorphous Ca₂Ta₂O₇ on 4H-SiC", "family": "amorphous insulators on GaN and silicon carbide", "design": {"channel": "4H-SiC", "host": "Ta", "guest": "Ca", "share": 0.5, "nitrogen": 0}, "what": "band alignment of amorphous Ca₂Ta₂O₇ on 4H-SiC(0001)", "method": "The line-up is the mean of 10 stacks in r²SCAN, and the insulator's edges are the median of 6 vibrating cells in dielectric-dependent PBE0. All were quenched with the learned potential PET-MAD. The channel's edges are HSE06's, with spin–orbit coupling. The code is our DFT code, but for the channel's lattice and spin–orbit shift and the permittivity, which are VASP's. The interfaces are abrupt, with no interlayer. A stack has a gap if r²SCAN gives it over 0.3 eV at its one k-point. The others are averaged in, and the barriers are unsound if they are the majority. The optical permittivity is from r²SCAN in VASP.", "check_against_measurements": {"summary": "Barriers for holes were compared with 18 photoemission values from three groups, mostly of simple oxides on GaN. A change of insulator within one group's values was 0.63 eV off, against 1.03 eV for predicting no change, but among the metal oxides alone it was hardly better than predicting no change. Barriers for electrons failed the same check (1.6 eV off, no better than no change), and oxynitrides, the interface's own dipole and the other properties are unchecked.", "properties": {"barrier for holes": {"bar": "missed, with an error in a change of 0.63 eV, where 0.5 was allowed and predicting no change gives 1.03", "least_change_taken_as_resolved": "0.65 eV"}}, "failed": {"barrier for electrons": "an error in a change of 1.63 eV, against a bar of 0.50 and 1.60 for predicting no change"}}, "known_limit": "Against 12 measured cases on GaN and SiC, ten of this method's conduction edges were within about 0.8 eV, as often high as low. MgO's was about 3 eV too low, and that of an oxide of Al and Ti 1.5 eV too high. So a change in the barrier for electrons between insulators was no better than predicting none.", "caveats": ["By our own rule, a cell is partly crystallised if its cations' strongest Bragg peak is over half a perfect crystal's. Glassy ones have 0.15 to 0.4 of it, and some lie between.", "The hybrid's gaps of these glasses can miss those of real films by about 2 eV either way. Silica's is 9.9 eV against a measured 8.9 (Afanas'ev and Stesmans, 2000), and MgO's barriers on GaN are 2.3 eV for holes and 0.1 for electrons, against a measured 1.2 and 2.8 (Supardan and colleagues, 2019)."], "percent_of_stacks_with_a_gap": 100.0, "channel_gap_ev": 3.137, "values": {"electron_barrier_ev": 0.264, "hole_barrier_ev": 2.942, "insulator_gap_ev": 6.343, "density_g_cm3": 5.414, "optical_permittivity": 3.303}, "standard_errors_of_sampling": {"electron_barrier_ev": 0.126, "hole_barrier_ev": 0.148, "insulator_gap_ev": 0.065, "density_g_cm3": 0.047, "optical_permittivity": 0.028}, "partly_crystallised_but_counted_with_the_rest": {"stacks": "0 of 10", "cells_of_the_glass": "0 of 6"}, "definitions": "The barrier for holes is the channel's valence edge less the insulator's, and that for electrons is the insulator's conduction edge less the channel's. By our own rule, the glass's valence edge passes over one filled level for every 20 anions, which in oxides usually puts it 0.2 to 0.7 eV under the highest, and with nitrogen can put it further. Its conduction edge passes over up to as many empty levels that are spread over fewer than ten atoms.", "run_times": ["r²SCAN and HSE06 on the channel's crystal in our DFT code (8 atoms): 8 s on 16 vCPUs (Intel Xeon).", "melt, quench and vibrations of the glass with PET-MAD, 6 runs (99 atoms): 1,443 to 1,589 s each on 4 vCPUs (AMD EPYC).", "r²SCAN relaxation of the glass in our DFT code, 6 runs (99 atoms): 167 to 569 s each on 16 vCPUs (AMD EPYC, Intel Xeon).", "levels of the glass in our DFT code, once with HSE06 and twice with dielectric-dependent PBE0, 6 runs (99 atoms): 236 to 443 s each on 16 vCPUs (AMD EPYC, Intel Xeon).", "melt and quench of the insulator on the channel with PET-MAD, 10 runs (279 atoms): 1,014 to 1,461 s each on 16 vCPUs (AMD EPYC).", "r²SCAN relaxation of the stack in our DFT code, 10 runs (375 atoms): 269 to 430 s each on 16 vCPUs (AMD EPYC, Intel Xeon)."]}